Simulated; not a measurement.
{"formula": "SnV2O6", "space_group": "P-31m", "property": "magnetic ground state among collinear orders", "method": {"name": "r²SCAN", "program": "dft", "known_error": "On oxides and halides that come out as metals without a U in our tests, it told rightly whether a magnet has a net moment or is an antiferromagnet in 25 of 44, and gave moments to 32 of 38 that have no magnetic order."}, "notes": ["The moments are spins alone, and a site's is that within a sphere whose radius is about 0.4 of its atom's shortest bond.", "The values with spin–orbit coupling rest on a further run, with no atom moved and the spins started along c. All the others leave it out.", "The polarisation is averaged over about 0.1 eV.", "Without a U, r²SCAN can turn an insulating oxide or halide with moments into a metal.", "r²SCAN can give a metal moments that are too large, or that the real one lacks, and can choose the wrong order."], "caution": "Some of these results are doubtful; see the notes after them.", "values": {"magnetic_order": "ferromagnetic", "kind_of_order_is_decided_in_this_method": true, "net_moment_μB_per_formula_unit": 2.0, "magnetisation_T": 0.25, "site_moments_μB": {"V": 0.77}, "spin_polarisation_at_fermi_level_percent": 100, "whole_band_gap_of_the_insulating_spin_eV": 2.55, "with_spin_orbit": {"sizes_of_spin_moments_μB": {"V": 0.77}, "net_spin_moment_μB_per_formula_unit": 2.0}, "without_it_on_the_same_k_points": {"sizes_of_spin_moments_μB": {"V": 0.77}, "net_spin_moment_μB_per_formula_unit": 2.0}, "list_of_orders_from_another_structure_or_filling": [{"order": "parallel spins", "energy_meV_per_magnetic_atom": 0}, {"order": "spins opposed in none of the V–V pairs at 2.82 Å, all at 4.52 Å and none at 5.64 Å", "energy_meV_per_magnetic_atom": 10.6}, {"order": "spins opposed in 2/3 of the V–V pairs at 2.82 Å, none at 4.52 Å and none at 5.64 Å", "energy_meV_per_magnetic_atom": 45}, {"order": "spins opposed in 1/3 of the V–V pairs at 2.82 Å, all at 4.52 Å and all at 5.64 Å", "energy_meV_per_magnetic_atom": 46}, {"order": "spins opposed in all of the V–V pairs at 2.82 Å, none at 4.52 Å and all at 5.64 Å", "energy_meV_per_magnetic_atom": 80}]}, "structure": {"cell": {"a": 4.874, "c": 4.544}, "sites": [["Sn", "1a", 0, 0, 0], ["V", "2d", "1/3", "2/3", 0.5], ["O", "6k", 0.3454, 0, 0.2658]], "relaxed_in": "r²SCAN", "starting_structure": "a calculated one, made by putting other elements into a structure from the Materials Project or the Crystallography Open Database and relaxing it with the learned potential PET-OMat"}, "ground_state": {"method": "r²SCAN", "program": "dft", "energy_above_hull_meV_per_atom": 52}, "notes_on_the_results": {"notes": ["By their coarse meshes of k-points, the list's energies can be several meV off.", "The runs in the list of orders had another structure, spin state or filling of the orbitals than the ground state, so their energies don't measure the coupling of its spins.", "This is the lowest state found from 14 collinear starts. The list's distances and energies, per V, are from rougher runs with fewer k-points, on the structure to which parallel spins first relaxed. With the two compared states relaxed and with the full k-points, the best other state lies 19.4 meV per V higher. The list leaves out further states, from +47 up.", "Parallel spins gain 40 meV per V on leaving the crystal's symmetry, under which the electrons share a degenerate level's orbitals equally. That comes from filling some of those orbitals rather than others, together with the distortion, and mostly from the filling if the atoms hardly move.", "A distortion to a lower symmetry strains the crystal by up to 1.2% and shifts atoms by up to 0.06 Å, which is averaged out in the structure that is given. Before that averaging, V has 6 O (2 at 1.86, 2 at 1.94 and 2 at 1.96 Å).", "It is a half-metal, with its gap in the minority spin."]}}